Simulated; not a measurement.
{"formula": "Ca2LaMoO6", "space_group": "P2_1/c", "property": "orbital make-up of the electronic states", "method": {"name": "r²SCAN+U (U = 2.7 eV on Mo), with Löwdin's projections of the states", "program": "our DFT code", "known_error": "In our tests on eleven compounds of Cr to Ni, VASP's U, which acts on other orbitals than our DFT code's, gave the d states 1 to 9 points more of the valence edge, in one made the lowest empty state another band's, and moved the d states' centre up by up to 0.4 eV and the anion's p down by up to 0.6 in the five where those were compared, while another choice of orbitals often changes a share by 10 to 60% of itself."}, "notes": ["Our DFT code projects the states on free atoms' orbitals, made orthogonal by Löwdin's method, and our own script averages over energy, so counts and shares are approximate.", "A shell's centre is the mean energy of the middle 80% of its filled states, over all its element's atoms, and its marks are the means around their 10% and 90% points. Its count includes its share of the bonds, so a formally empty shell has one too.", "What a shell has below the lowest energy that is counted, as in the 2s bands of N, O and F, is left out, so its count can be short.", "Energies are from the valence-band top, and states are counted down to −12 eV. A shell may have gaps between its marks, so its centre is a mean and needn't be a level. Weight in a distant band can pull a mark far out, and the centre too.", "The U lowers the filled states of the shell that it acts on and raises the empty ones, so these figures depend on its size.", "The shares of the highest filled and the lowest empty state are means over any states that are degenerate with them. Those within 0.3 eV can differ, since a flatter band nearby can outweigh that state.", "The rest of the states lies in shells that aren't named, such as most elements' outer s, or in no orbital, as between the atoms. Most metals' empty p shells aren't projected on, so their neighbours' counts and shares take in part of that weight.", "The empty d shell of Ca is projected on for the shares, and not for the counts.", "The d shells of Ca and La are wide enough to take in part of the neighbours' states, so their weight in the filled states can be too high.", "The f shell of La is empty in the free atom, so its count is mixed in from other states, and its weight in the filled states depends much on the projection.", "The remaining notes are on the crystal's structure and ground state.", "The gap in r²SCAN+U may be too narrow, but a U on Mo or W can also open a gap in a crystal that is really a metal.", "r²SCAN+U can choose the wrong magnetic order, or give one to a crystal that really has none.", "A U can give moments to a compound with one d electron that really has none, as it does the metal SrVO₃, and VO₂, whose ions really pair."], "caution": "The crystal's structure or ground state is in some doubt; see the notes after the results.", "structure": {"cell": {"a": 5.608, "b": 5.981, "c": 9.964, "beta": 124.37}, "sites": [["Ca", "4e", 0.2283, 0.0523, 0.7379], ["La", "2a", 0, 0, 0], ["Mo", "2d", 0.5, 0, 0.5], ["O", "4e", 0.1694, 0.1598, 0.4566], ["O", "4e", 0.2492, 0.7197, 0.4149], ["O", "4e", 0.3999, 0.0769, 0.2755]], "relaxed_in": "r²SCAN+U (U = 2.7 eV on Mo)", "starting_structure": "a guess, made by putting other elements into a known structure and scaling its cell"}, "values": {"filled_shells": {"La 5d": {"electrons_per_atom": 1.2, "centre_eV": -4.05, "lower_mark_eV": -5.8, "upper_mark_eV": -2.4}, "La 4f": {"electrons_per_atom": 0.3, "centre_eV": -2.95, "lower_mark_eV": -4.9, "upper_mark_eV": -1.6}, "Mo 4d": {"electrons_per_atom": 3.5, "centre_eV": -4.92, "lower_mark_eV": -6.0, "upper_mark_eV": -1.0}, "O 2p": {"electrons_per_atom": 5.0, "centre_eV": -3.45, "lower_mark_eV": -5.4, "upper_mark_eV": -2.1}}, "shares_within_0.3_eV_of_the_valence_band_top_percent": {"Mo 4d": 45, "O 2p": 45, "Ca 3d": 3, "La 5d": 2, "La 4f": 1, "the rest": 4}, "shares_within_0.3_eV_of_the_conduction_band_bottom_percent": {"Mo 4d": 66, "O 2p": 17, "La 5d": 9, "Ca 3d": 3, "La 4f": 1, "the rest": 4}, "shares_of_the_highest_filled_state_percent": {"O 2p": 49, "Mo 4d": 43, "La 4f": 3, "Ca 3d": 1, "the rest": 4}, "shares_of_the_lowest_empty_state_percent": {"Mo 4d": 69, "La 5d": 13, "O 2p": 12, "Ca 3d": 2, "the rest": 4}, "other_spins_edge_below_the_valence_band_top_eV": 1.6, "other_spins_edge_above_the_conduction_band_bottom_eV": 0.56, "top_and_bottom_have_opposite_spins": false}, "ground_state": {"method": "r²SCAN+U", "program": "our DFT code", "energy_above_hull_meV_per_atom": 85, "magnetic_order": "ferromagnetic", "kind_of_order_is_decided_in_this_method": false}, "notes_on_the_results": {"notes": ["The remaining notes are on the crystal's structure and ground state.", "The crystal's relaxation moved far from the starting structure.", "The magnetic order is undecided, since the lowest states are too close to rank with confidence.", "The gap depends on the order: in r²SCAN+U and on the same k-points, another state, with opposed spins and no net moment, has a gap that is 0.37 eV wider.", "The electrons with a U may settle in several states, and this is the lowest that a search found in this cell."]}, "run_times": {"this_property": ["Our DFT code, r²SCAN+U single point with density of states, 2 runs (20 atoms, 100 k-points, 700-point k-mesh for the density of states, spin-polarised): 90 s to 1.8 min each on 16 vCPUs (AMD EPYC).", "Of these, the runs added for the analysis of the shells (methods run: r²SCAN+U) used 24 vCPU-minutes.", "Of these, the runs added for the analysis of the band edges (methods run: r²SCAN+U) used 28 vCPU-minutes.", "A calculation may also rest on runs that weren't added for it."]}}